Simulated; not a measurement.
{"material": "P6/mmm LaZn₅(10-10) on I4₁/amd Mo₂N(100)", "family": "joints between two conductors", "design": {"substrate": "Mo2N", "film": "LaZn5", "fit": 1}, "method": "One abrupt interface between two stoichiometric slabs in vacuum, at 0 K, with the film strained to the substrate. Indices are on the axes of each space group's standard setting. Each crystal was relaxed beforehand in r²SCAN+rVV10 in VASP. The learned potential PET-MAD ranked its faces and endings, and with D3 chose the arrangement, and but for magnetic metals and some other magnets set the film's thinning and inner displacements and each slab's far face, which DFT holds as they are. r²SCAN+rVV10 in our DFT code (PAW, 480 eV, dipole correction) relaxed up to 6 Å on each side of the interface, and the same atoms of each slab alone, for up to three pairs of endings. The values are those of the pair with the highest work of separation less the cost of its two cuts, which is the potential's less what the bare slabs gain in DFT.", "check_against_measurements": {"summary": "The works were compared with published values for 30 pairs. The 6 pairs of solid elements, whose values rest on estimated surface energies, were 0.27 J/m² off (root mean square), but the 24 of a metal on a carbide, nitride or boride, mostly measured as liquid drops and then raised by 28% (the median by which the solid metals' calculated surface energies exceed their liquids' measured surface tensions), were 1.3 J/m² too high on average, and their differences hardly beat predicting none (1.15 against 1.26 J/m²). The work functions of 41 faces, nearly all of elements, were 0.31 eV off, and 0.11 eV too low on average. Works between other compounds, and the distance, are unchecked. About a fifth of the library was added after this comparison: most of its magnets, ordered alloys and semimetals, every crystal of over 24 atoms, and those with Pr, Nd or a noble gas.", "properties": {"work of separation": {"bar": "missed, with an error in a change of 1.18 J/m², against a bar of 0.45 and 1.44 for predicting no change", "least_change_taken_as_resolved": "1.45 J/m²"}, "contact potential": {"bar": "missed, with an error in a change of 0.41 eV, against a bar of 0.30 and 0.82 for predicting no change", "least_change_taken_as_resolved": "0.45 eV"}}}, "warnings": ["Nothing tests how far the two crystals would react in time, or whether this interface could be grown. Other faces, endings or oxygen contents can give very different values."], "caution": "Some of these results are doubtful; see the notes after them.", "substrate": {"formula": "Mo2N", "space_group": "I4_1/amd", "lattice_lengths_A": [4.255, 4.255, 7.913], "face": "(100)", "cells_in_the_ending": 1, "outer_planes_before_relaxing": "Mo₄N₂, Mo₄N₂ at 2.1 Å", "on_the_relaxed_bare_face": "each element's outermost atom lies at a depth of 0.0 Å for N and 0.2 Å for Mo", "bare_work_function_eV": 4.03}, "film": {"formula": "LaZn5", "space_group": "P6/mmm", "lattice_lengths_A": [5.41, 5.41, 4.183], "face": "(10-10)", "cells_in_the_ending": 1, "outer_planes_before_relaxing": "Zn, LaZn at 1.6 Å", "on_the_relaxed_bare_face": "each element's outermost atom lies at a depth of 0.0 Å for Zn and 0.8 Å for La", "note": "The lattice lengths are the unstrained crystal's, and the bare levels the strained film's.", "bare_work_function_eV": 3.94}, "fit": "3 cells of LaZn₅(10-10) on 2 of Mo₂N(100), with [0001] along [010], in 67.3 Å² and 126 atoms; the film is strained by +1.7% and −2.5% in the plane and +0.5% along its normal", "values": {"work_of_separation_J_per_m2": 2.87, "shortest_distance_across_A": 2.07, "contact_potential_eV": -0.08}, "standard_errors": {"work_of_separation_J_per_m2": 0.13, "contact_potential_eV": 0.09, "shortest_distance_across_A": 0.01}, "definitions": {"work_of_separation_J_per_m2": "The energy to part the interface into two relaxed slabs, with the film still strained.", "shortest_distance_across_A": "The shortest distance between an atom of the substrate and one of the film.", "contact_potential_eV": "The film's work function less the substrate's, on the bare faces that join.", "standard_errors": "Rough allowances for tied endings, a field in a slab, charge in r²SCAN's bands or a semimetal's gap on the k-mesh. They aren't statistical, and leave out the method's own error."}, "search": ["the learned potential PET-MAD, with D3's dispersion, relaxed 30 placings of 3 pairs of endings, and has a work of separation of 2.93 J/m² for this one", "Mo₂N ends, before relaxing and in one cell of its face, in Mo₄N₂, Mo₄N₂ at 2.1 Å", "LaZn₅ ends, before relaxing and in one cell of its face, in Zn, LaZn at 1.6 Å"], "other_endings": ["in the same DFT with LaZn₅ ending in Zn, Zn₂ at 0.8 Å, Zn at 1.6 Å, which ranks 0.03 J/m² behind: contact potential +0.10 eV and work of separation 2.62 J/m², with a bare work function of 4.13 eV for LaZn₅ and Zn–N nearest across (its joined cell's furthest atom, of Zn, moved 1.51 Å; less sure, for a rearranged joined cell)", "in the same DFT with LaZn₅ ending in LaZn, Zn at 1.6 Å, Zn₂ at 2.3 Å, which ranks 0.33 J/m² behind: contact potential −0.93 eV and work of separation 2.38 J/m², with a bare work function of 3.10 eV for LaZn₅ and La–N nearest across (its joined cell's furthest atom, of Zn, moved 0.69 Å)", "another pair of endings ties with the first, in this ranking or in the potential's alone, so its values could have come first"], "bonding": "shortest distance across 2.07 Å (Zn–N, the film's atom first); contacts within 1.17 times their covalent radii and 0.7 Å of both atoms' shortest: Zn–N 1.5 per nm² at 2.07 Å, Zn–Mo 14.8 per nm² at 2.52–3.04 Å, La–N 1.5 per nm² at 2.67 Å, La–Mo 4.5 per nm² at 3.38–3.55 Å", "structure": {"cell_A": [[4.255, 0.0, 0.0], [0.0, 15.827, 0.0], [0.0, 0.0, 38.4]], "symbols": "Mo Mo Mo Mo N N Mo Mo Mo Mo N N Mo Mo Mo Mo N N Mo Mo Mo Mo N N Mo Mo Mo Mo N N Mo Mo Mo Mo N N Mo Mo Mo Mo N N Mo Mo Mo Mo N N Mo Mo Mo Mo N N Mo Mo Mo Mo N N Mo Mo Mo Mo N N Mo Mo Mo Mo N N Zn Zn Zn La Zn Zn Zn Zn Zn La Zn Zn Zn Zn Zn La Zn Zn Zn Zn Zn La Zn Zn Zn Zn Zn La Zn Zn Zn Zn Zn La Zn Zn Zn Zn Zn La Zn Zn Zn Zn Zn La Zn Zn Zn Zn Zn La Zn Zn", "substrate_atoms": 72, "positions_from_the_learned_potential_A": [[2.13, 5.97, 6.81], [4.25, 15.78, 6.81], [0.0, 3.79, 6.92], [2.13, 2.14, 6.92], [4.25, 5.77, 6.52], [2.13, 0.15, 6.52], [0.0, 1.75, 8.91], [2.13, 4.18, 8.91], [2.13, 7.83, 8.77], [4.25, 6.0, 8.77], [2.13, 2.04, 8.9], [0.0, 3.88, 8.9], [2.13, 5.81, 11.01], [0.0, 0.13, 11.01], [0.0, 3.86, 11.01], [2.13, 2.08, 11.01], [4.25, 5.95, 10.92], [2.13, 15.8, 10.92], [4.25, 1.8, 13.06], [2.13, 4.09, 13.07], [2.13, 7.86, 13.04], [4.25, 5.99, 13.05], [2.12, 1.99, 13.1], [4.25, 3.9, 13.17], [2.13, 5.72, 15.17], [0.0, 0.16, 15.18], [0.0, 3.9, 15.3], [2.13, 2.04, 15.22], [4.25, 6.0, 15.18], [2.13, 15.76, 15.26], [4.25, 1.89, 17.2], [2.13, 3.91, 17.25], [2.13, 7.94, 17.13], [4.25, 5.98, 17.2], [2.13, 1.84, 17.32], [4.25, 3.96, 17.55], [2.13, 13.89, 6.81], [4.25, 7.86, 6.81], [0.0, 11.7, 6.92], [2.13, 10.05, 6.92], [4.25, 13.68, 6.52], [2.13, 8.07, 6.52], [0.0, 9.66, 8.91], [2.13, 12.09, 8.91], [2.13, 15.75, 8.77], [4.25, 13.92, 8.77], [2.13, 9.96, 8.9], [0.0, 11.8, 8.9], [2.13, 13.72, 11.01], [0.0, 8.04, 11.01], [0.0, 11.77, 11.01], [2.13, 9.99, 11.01], [4.25, 13.87, 10.92], [2.13, 7.89, 10.92], [4.25, 9.76, 13.07], [2.13, 12.04, 13.07], [2.13, 15.73, 13.09], [0.0, 13.93, 13.09], [2.12, 9.95, 13.14], [4.25, 11.84, 13.14], [2.13, 13.66, 15.25], [0.0, 8.11, 15.17], [0.0, 11.8, 15.29], [2.13, 9.98, 15.27], [4.25, 13.9, 15.24], [2.13, 7.84, 15.13], [0.0, 9.77, 17.25], [2.13, 11.96, 17.35], [2.13, 15.58, 17.36], [0.0, 13.93, 17.33], [2.13, 9.91, 17.48], [4.25, 11.86, 17.4], [2.12, 2.01, 31.88], [2.12, 15.1, 31.88], [4.25, 0.64, 31.58], [4.25, 13.83, 29.85], [2.12, 0.64, 29.67], [4.25, 0.64, 28.19], [2.12, 15.14, 27.43], [2.12, 1.97, 27.43], [4.25, 13.83, 26.71], [4.25, 0.64, 25.12], [2.13, 13.83, 25.12], [4.25, 3.17, 23.39], [2.12, 1.95, 22.26], [2.12, 15.35, 23.12], [4.25, 0.43, 21.78], [0.0, 3.75, 20.14], [2.13, 1.46, 19.61], [4.25, 0.09, 19.19], [2.12, 12.56, 31.88], [2.12, 9.82, 31.88], [4.25, 11.19, 31.58], [4.25, 8.55, 29.85], [2.12, 11.19, 29.67], [4.25, 11.19, 28.19], [2.12, 9.87, 27.43], [2.12, 12.52, 27.43], [4.25, 8.56, 26.71], [4.25, 11.19, 25.12], [2.13, 8.56, 25.12], [4.25, 13.85, 23.1], [2.12, 12.38, 23.06], [2.12, 9.87, 22.57], [4.25, 11.4, 21.86], [2.12, 14.04, 20.28], [2.12, 10.79, 20.2], [4.25, 11.92, 19.43], [2.12, 7.29, 31.88], [2.12, 4.55, 31.88], [4.25, 5.92, 31.58], [4.25, 3.28, 29.85], [2.12, 5.92, 29.67], [4.25, 5.92, 28.19], [2.12, 4.59, 27.43], [2.12, 7.25, 27.43], [4.25, 3.28, 26.71], [4.25, 5.92, 25.12], [2.13, 3.28, 25.12], [4.25, 8.62, 23.46], [2.13, 7.31, 23.0], [2.13, 4.5, 22.96], [0.01, 5.98, 22.23], [4.25, 8.22, 20.14], [2.14, 5.95, 21.02], [2.11, 6.07, 18.78]], "relaxed_positions_A": [[2.13, 5.97, 6.81], [4.25, 15.78, 6.81], [0.0, 3.79, 6.92], [2.13, 2.14, 6.92], [4.25, 5.77, 6.52], [2.13, 0.15, 6.52], [0.0, 1.75, 8.91], [2.13, 4.18, 8.91], [2.13, 7.83, 8.77], [4.25, 6.0, 8.77], [2.13, 2.04, 8.9], [0.0, 3.88, 8.9], [2.13, 5.81, 11.01], [0.0, 0.13, 11.01], [0.0, 3.86, 11.01], [2.13, 2.08, 11.01], [4.25, 5.95, 10.92], [2.13, 15.8, 10.92], [4.26, 1.87, 13.1], [2.13, 4.07, 13.11], [2.13, 7.84, 13.07], [4.26, 6.03, 13.07], [2.13, 1.99, 13.08], [4.25, 3.96, 13.14], [2.13, 5.75, 15.2], [0.0, 0.12, 15.2], [-0.0, 3.88, 15.29], [2.13, 2.05, 15.23], [4.26, 5.96, 15.25], [2.13, 15.79, 15.26], [4.26, 1.85, 17.23], [2.13, 3.98, 17.3], [2.13, 7.91, 17.23], [4.26, 6.08, 17.29], [2.13, 1.89, 17.29], [4.26, 3.94, 17.49], [2.13, 13.89, 6.81], [4.25, 7.86, 6.81], [0.0, 11.7, 6.92], [2.13, 10.05, 6.92], [4.25, 13.68, 6.52], [2.13, 8.07, 6.52], [0.0, 9.66, 8.91], [2.13, 12.09, 8.91], [2.13, 15.75, 8.77], [4.25, 13.92, 8.77], [2.13, 9.96, 8.9], [0.0, 11.8, 8.9], [2.13, 13.72, 11.01], [0.0, 8.04, 11.01], [0.0, 11.77, 11.01], [2.13, 9.99, 11.01], [4.25, 13.87, 10.92], [2.13, 7.89, 10.92], [4.26, 9.78, 13.1], [2.13, 12.0, 13.12], [2.13, 15.74, 13.09], [0.0, 13.93, 13.08], [2.13, 9.91, 13.11], [4.26, 11.86, 13.1], [2.13, 13.7, 15.25], [0.0, 8.06, 15.2], [-0.0, 11.79, 15.27], [2.13, 9.95, 15.27], [4.26, 13.86, 15.28], [2.13, 7.85, 15.22], [0.0, 9.77, 17.29], [2.13, 12.02, 17.36], [2.13, 15.64, 17.38], [0.0, 13.98, 17.38], [2.13, 9.94, 17.38], [4.26, 11.88, 17.32], [2.12, 2.04, 32.07], [2.12, 15.12, 32.07], [4.25, 0.67, 31.77], [4.26, 13.86, 30.04], [2.13, 0.67, 29.86], [4.25, 0.67, 28.38], [2.13, 15.17, 27.61], [2.13, 2.0, 27.62], [4.26, 13.86, 26.9], [4.26, 0.67, 25.31], [2.13, 13.86, 25.31], [4.26, 3.19, 23.49], [2.13, 1.92, 22.44], [2.13, 15.29, 23.23], [4.26, 0.41, 21.85], [0.0, 3.73, 20.15], [2.13, 1.4, 19.77], [4.26, 0.13, 19.24], [2.12, 12.59, 32.07], [2.12, 9.85, 32.07], [4.25, 11.22, 31.77], [4.26, 8.58, 30.04], [2.13, 11.22, 29.86], [4.25, 11.22, 28.38], [2.13, 9.89, 27.61], [2.13, 12.55, 27.62], [4.26, 8.58, 26.9], [4.26, 11.22, 25.31], [2.13, 8.58, 25.31], [4.26, 13.88, 23.08], [2.13, 12.47, 23.2], [2.13, 9.97, 22.62], [4.26, 11.49, 21.94], [2.13, 13.98, 20.32], [2.13, 10.71, 20.1], [4.26, 11.86, 19.4], [2.12, 7.32, 32.07], [2.12, 4.57, 32.07], [4.25, 5.94, 31.77], [4.26, 3.3, 30.04], [2.13, 5.94, 29.86], [4.25, 5.94, 28.38], [2.13, 4.62, 27.61], [2.13, 7.27, 27.62], [4.26, 3.31, 26.9], [4.26, 5.95, 25.31], [2.13, 3.31, 25.31], [4.26, 8.66, 23.6], [2.13, 7.42, 23.1], [2.13, 4.44, 23.08], [-0.0, 5.9, 22.39], [4.26, 8.24, 20.32], [2.13, 5.96, 21.18], [2.13, 6.03, 18.91]], "largest_force_eV_per_A": 0.057}, "notes_on_the_results": {"warnings": ["The joined cell has rearranged, moving an atom of La in LaZn₅ by 2.2 Å, and another search could end elsewhere.", "The crystals have begun to react or mix, and the values include that. These atoms have lost at least half of their shortest bonds to their own crystal, and are bonded to the other: 1 Zn of LaZn₅ (from Zn to Mo).", "Alone, the slab of LaZn₅ has rearranged, moving an atom of La by 2.2 Å, much as in the joined cell. Its bare levels are that slab's, and the work is measured against it."]}, "run_times": ["structure search with the learned potential PET-MAD and D3 (126 atoms): 254 s on 16 vCPUs (AMD EPYC).", "r²SCAN+rVV10 relaxation of a slab in our DFT code, 7 runs (54 to 126 atoms): 60 to 690 s each on 16 vCPUs (AMD EPYC, Intel Xeon).", "r²SCAN+rVV10 single point of a slab in our DFT code, 7 runs (54 to 126 atoms): 35 to 341 s each on 16 vCPUs (AMD EPYC)."]}